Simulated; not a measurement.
{"formula": "Na3CuF6", "space_group": "P2_1/c", "property": "magnetic ground state among collinear orders", "method": {"name": "r²SCAN", "program": "dft", "known_error": "On insulators without a U in our tests, it told rightly whether a magnet has a net moment or is an antiferromagnet in 124 of 135, missed measured ordered moments by 0.4 μB on average, and gave an order to 9 of 22 that really have none. Its competing phases and elements may have used any of our builds. Put on one zero, their energies agreed within 0.13 meV per atom in nine of ten, but about one magnetic run in fifty ended in another state."}, "notes": ["The moments are spins alone, and a site's is that within a sphere whose radius is about 0.4 of its atom's shortest bond.", "A label such as F1 counts that element's sites, in the structure's order."], "caution": "Some of these results are doubtful; see the notes after them.", "values": {"magnetic_order": "ferromagnetic", "kind_of_order_is_decided_in_this_method": false, "net_moment_μB_per_formula_unit": 2.0, "magnetisation_T": 0.2, "site_moments_μB": {"Cu": 1.22, "F1": 0.13, "F2": 0.13, "F3": 0.13}, "list_of_orders": [{"order": "parallel spins", "energy_meV_per_magnetic_atom": 0}, {"order": "spins opposed in none of the Cu–Cu pairs at 5.40 Å, half at 5.51 Å and all at 5.67 Å", "energy_meV_per_magnetic_atom": 0.3}, {"order": "spins opposed in none of the Cu–Cu pairs at 5.40 Å, half at 5.51 Å and none at 5.67 Å", "energy_meV_per_magnetic_atom": 0.4}, {"order": "spins opposed in all of the Cu–Cu pairs at 5.40 Å, half at 5.51 Å and all at 5.67 Å", "energy_meV_per_magnetic_atom": 0.4}]}, "structure": {"cell": {"a": 5.402, "b": 5.675, "c": 9.448, "beta": 124.46}, "sites": [["Na", "2a", 0, 0, 0], ["Na", "4e", 0.2251, 0.0639, 0.7453], ["Cu", "2d", 0.5, 0, 0.5], ["F", "4e", 0.1631, 0.1779, 0.4471], ["F", "4e", 0.2611, 0.7234, 0.4288], ["F", "4e", 0.3925, 0.0534, 0.2741]], "relaxed_in": "r²SCAN", "starting_structure": "a calculated one from the Materials Project"}, "ground_state": {"method": "r²SCAN", "program": "dft", "energy_above_hull_meV_per_atom": 0}, "notes_on_the_results": {"notes": ["By their coarse meshes of k-points, the list's energies can be several meV off.", "The lowest orders that were compared lie within 1 meV per magnetic atom of each other, so in this method the crystal would order only below about 10 K, if at all, unless other pairs of spins couple more strongly.", "The magnetic order is undecided, since the lowest states are too close to rank with confidence. One of them has opposed spins and no net moment, and the values are for another.", "This is the lowest state found from nine collinear starts. The list's distances and energies, per Cu, are from rougher runs with fewer k-points, on the structure relaxed from parallel spins. With the full k-points, and relaxed only where that promised a gain, the best other state of short period (spins opposed in all of the pairs at 5.40 Å, half at 5.51 Å and all at 5.67 Å) lies 0.4 meV per Cu higher. An order that turns over less often, as with two layers up and two down, or unevenly, as with one spin in four, lies closer to parallel spins, at +0.3 meV per Cu with the full k-points, but isn't counted as the best other state. The gap depends on the order: in r²SCAN and on the same k-points, another state, with opposed spins and no net moment, has a gap that is 0.07 eV wider. The list leaves out further states, from +0.4 up.", "Without a U, the gap in r²SCAN of a compound with moments on an open d shell can be several times too narrow."]}}